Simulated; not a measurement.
{"formula": "NaPaSe2S", "space_group": "Cmcm", "property": "electric field gradients and quadrupole couplings", "method": {"name": "r²SCAN+rVV10", "program": "dft", "known_error": "In our tests on 74 crystals, 83 quadrupole couplings of various elements lay typically 10% from the measured ones, and within 25% four times in five, though small ones can be far off."}, "notes": ["The gradients are for atoms at rest. Vzz is the tensor's principal value of largest size. A coupling is the size of eQVzz/h, for the isotope's tabulated quadrupole moment Q (Stone, IAEA, INDC(NDS)-0833, 2021). The gradients are calculated with harder PAW data than usual, which can change the gradients at elements other than Pa by about a tenth.", "Spin–orbit coupling is left out, which can move the gradients at and beside Pa. In our tests it moved some heavy elements' by next to nothing, and Bi's in Bi₂Se₃ by over half.", "The remaining notes are on the crystal's structure and ground state.", "Few compounds of Pa have been made, so a missing competing phase is likelier than usual.", "The gap in r²SCAN+rVV10 is typically 20 to 30% too narrow, by our tests.", "With spin–orbit coupling a gap in r²SCAN+rVV10 is usually too narrow, so it needn't be nearer the real one than the gap without."], "caution": "Some of these results are doubtful; see the notes after them.", "values": {"sites": {"Na": {"Vzz_1e21_V_per_m2": 0.31, "asymmetry": 0.3, "isotope": "23Na", "quadrupole_coupling_size_MHz": 0.789, "highest_NQR_line_MHz": 0.4}, "Pa": {"Vzz_1e21_V_per_m2": 20.6, "asymmetry": 0.08, "Vzz_axis": "at 83° to its shortest bond (to S)"}, "Se": {"Vzz_1e21_V_per_m2": 1.22, "asymmetry": 0.99}, "S": {"Vzz_1e21_V_per_m2": -0.87, "asymmetry": 0.75, "isotope": "33S", "quadrupole_coupling_size_MHz": 1.45, "highest_NQR_line_MHz": 0.792}}}, "structure": {"cell": {"a": 4.116, "b": 12.797, "c": 9.913}, "sites": [["Na", "4c", 0, 0.2734, 0.25], ["Pa", "4a", 0, 0, 0], ["Se", "8f", 0, 0.3647, 0.5652], ["S", "4c", 0, 0.9291, 0.25]], "relaxed_in": "r²SCAN+rVV10", "starting_structure": "a calculated one from the Alexandria database"}, "ground_state": {"method": "r²SCAN+rVV10", "program": "dft", "energy_above_hull_meV_per_atom": 42, "magnetic_order": "none"}, "notes_on_the_results": {"notes": ["Among the atoms of Pa, Vzz lies along 2 different directions.", "Where the asymmetry is near 1, Vzz's sign and axis say little."]}, "run_times": {"this_property": ["r²SCAN+rVV10 single point with electric field gradients (10 atoms, 162 k-points, 800 eV cutoff): 2.1 min on 4 vCPUs (AMD EPYC)."]}}